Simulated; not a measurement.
{"formula": "In2O3", "space_group": "Ia-3", "property": "point defect", "of": {"defect": "interstitial K"}, "method": {"name": "r²SCAN supercell at one k-point, searched from several starting structures in PBEsol, relaxed in VASP, given its energies by single points in our DFT code, corrected for its size, and set against HSE06's band edges, with VASP's changes of energy in a larger supercell of 160 atoms", "program": "VASP 6.6.1 for the supercells' structures, with our DFT code for their energies, our DFT code for the band edges and the permittivity, and pydefect 0.10.1 for the correction", "known_error": "This sort of defect wasn't checked systematically, but donors' levels deeper than 0.1 eV were 0.4 eV from measured ones on average, and anion vacancies' 0.6 eV; formation energies were 0.5 eV off for Schottky and Frenkel pairs, nearly all in halides, and a like calculation of neutral oxygen vacancies was 0.8 eV off; those tests had no larger supercell. All those tests but the oxygen vacancies' had VASP's energies for the supercells, and not our DFT code's. The cells weren't relaxed again in our DFT code, which would usually change the energies only slightly."}, "notes": ["Charges from +1 to −1 were calculated, in a supercell of 80 atoms whose images lie 10.2 Å apart. There, at one mean-value k-point, away from Γ, VASP relaxed eight defect structures with PBEsol, and then, with r²SCAN, the best at each charge that the defect held. A relaxation stops, often at its first step in the second functional, once it is predicted to gain under 4 meV more in the first or 8 meV in the second, and that gain is counted. One that runs out of steps may have up to 50 meV left. The size correction (after Kumagai and Oba) uses a static permittivity of 10.5.", "O₂ is taken as no richer than at 1000 K and 1 bar, and all else is at 0 K.", "Only its likeliest places were calculated, so a lower one may have been missed. Only the nearest neighbours are listed, so longer bonds may be left out. HSE06 often makes so wide a gap too narrow, by a few tenths of an eV or, in the widest, by over 2 eV, so levels may lie further from one edge or both than is given, and one just inside the true gap may be missed. The edges' error also passes into the formation energies of charged states, and of those with a shallow or localised carrier.", "The remaining notes are on the crystal's structure and ground state.", "The gap of an oxide of Zn, Cd, In or tetravalent Sn in r²SCAN is often half the real one."], "values": {"host_band_gap_eV": 2.6, "stable_charges": [1, 0], "transition_levels": [{"charges": "+1/0", "above_valence_band_eV": 2.57, "below_conduction_band_eV": 0.03, "kind": "shallow donor"}], "formation_energy_with_fermi_level_at_valence_band_top_eV": {"+1": 1.14, "0": 3.71}, "formation_energy_with_fermi_level_in_mid_gap_eV": 2.44, "growth_for_these_energies": {"favours_the_defect": "most", "chemical_potentials_from_elements_at_0_K_eV": {"K": -1.11}, "in_equilibrium_with": ["solid KIn₄ from the Materials Project", "solid KInO₂ from the Materials Project"]}}, "structure": {"cell": {"a": 10.158}, "sites": [["In", "8a", 0, 0, 0], ["In", "24d", 0.2839, 0, 0.25], ["O", "48e", 0.0954, 0.1402, 0.6321]], "relaxed_in": "r²SCAN", "starting_structure": "a measured one from the Crystallography Open Database"}, "ground_state": {"method": "r²SCAN", "program": "our DFT code", "energy_above_hull_meV_per_atom": 0, "magnetic_order": "none"}, "notes_on_the_results": {"notes": ["Aligned by the mean electrostatic potential, HSE06's valence-band top lies 0.72 eV below r²SCAN's, and its conduction-band bottom 0.21 eV above r²SCAN's, whose gap is 1.66 eV with the supercell's settings. Unless it is said below, a deep level stays put while those edges move, so its depth changes by that edge's shift.", "The formation energies and levels are from single points in our DFT code with r²SCAN, at the same k-point, on the structures that VASP relaxed: the perfect cell's and the defect's at a charge of +1. The elements' energies are our DFT code's too, as the chemical potentials are. The structures, the spins, the orbitals that decide which states count, the band masses and the changes in the larger supercell are VASP's. So are r²SCAN's own gap and band edges above.", "With r²SCAN, VASP also relaxed the states that are stable or nearly so in a larger supercell, of 160 atoms whose images lie 14.4 Å apart, and corrected them likewise. That changed their energies by +0.01 eV at +1. The results include those changes, while the structures and any other state's energy are the first cell's. Counting from the valence-band top, the first cell alone gave (+1/0) shallow, about 0.026 eV from the conduction-band bottom by a hydrogen-like model.", "The level (+1/0) is shallow: no deeper state of its electron was found by a search that began in PBEsol, and a hydrogen-like model with a calculated band mass of 0.21 free-electron masses binds it by roughly 0.026 eV.", "At a charge of +1, it has 6 O at 2.45 to 2.61 Å and 4 In at 2.68 to 2.98 Å.", "From its element at 0 K, whatever else that would form, it costs 1.11 eV less.", "The functionals r²SCAN and HSE06 agree that this defect can turn positive (a donor level), and that it is stable at a charge of +1 and 0. A level counts here however deep it is, and needn't dope the crystal. The one level that can be compared is (+1/0): r²SCAN and HSE06 make it shallow by the same hydrogen-like model, and differ by under 1% of the gap. These results aren't independent: the hybrid starts from r²SCAN's structures and spins and tries no other charge, and r²SCAN takes HSE06's band edges. The defect wasn't calculated in DD-RSH-CAM. The programs differ too, since r²SCAN's energies are our DFT code's and a hybrid's are VASP's, which can account for part of any disagreement."]}, "run_times": {"this_property": ["Our DFT code, r²SCAN single point, 3 runs: from 7 s (40 atoms, 3×3×3 k-mesh) to 73 s (81 atoms, 1 k-point, charged cell) on 4 vCPUs, summing to 94 s.", "Our DFT code, HSE06 single point with band energies (40 atoms, 3×3×3 k-mesh, bands at 4 k-points): 1.7 min on 32 vCPUs (AMD EPYC).", "Our DFT code, r²SCAN single point with band energies (40 atoms, 32 k-points, bands at 4 k-points): 18 s on 4 vCPUs (AMD EPYC).", "Our DFT code, r²SCAN DFPT Γ-point phonons, permittivity and Born charges with their ground state (40 atoms, 3×3×3 k-mesh, further k-points of its own for the field's response): 2.6 min on 16 vCPUs (AMD EPYC).", "pydefect, finite-size charge corrections, 9 runs: 3 to 4 s each on 4 vCPUs (AMD EPYC), summing to 35 s.", "Its runs, timed or not, include those on the perfect crystal, and any on an element, but not those behind its hull of competing phases."]}}